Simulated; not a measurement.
{"formula": "Ca2Pd2In", "space_group": "Cmmm", "property": "electric field gradients and quadrupole couplings", "method": {"name": "r²SCAN", "program": "our DFT code", "known_error": "In our tests on 74 crystals, 83 quadrupole couplings of various elements lay typically 10% from the measured ones, and within 25% four times in five, though small ones can be far off."}, "notes": ["The gradients are for atoms at rest. Vzz is the tensor's principal value of largest size. A coupling is the size of eQVzz/h, for the isotope's tabulated quadrupole moment Q (Stone, IAEA, INDC(NDS)-0833, 2021).", "Spin–orbit coupling is left out, which can move the gradients at and beside In. In our tests it moved some heavy elements' by next to nothing, and Bi's in Bi₂Se₃ by over half.", "The gradient at Pd is what is left of large parts that cancel. In our repeats of gradients over 0.3 × 10²¹ V/m² that passed our other checks, our DFT code's and VASP's sizes differed by over a quarter at 3 of 36 sites of Pd and 12 of 55 of Pt."], "caution": "Some of these results are doubtful; see the notes after them.", "values": {"sites": {"Ca": {"Vzz_1e21_V_per_m2": 2.05, "asymmetry": 0.64, "isotope": "43Ca", "quadrupole_coupling_size_MHz": 2.03, "highest_NQR_line_MHz": 0.415}, "Pd": {"Vzz_1e21_V_per_m2": 8.73, "asymmetry": 0.78, "isotope": "105Pd", "quadrupole_coupling_size_MHz": 139, "highest_NQR_line_MHz": 38.2}, "In": {"Vzz_1e21_V_per_m2": -20.7, "asymmetry": 0.05, "Vzz_axis": "along b (towards a neighbouring Pd)", "isotope": "115In", "quadrupole_coupling_size_MHz": 387, "highest_NQR_line_MHz": 64.4}}}, "structure": {"cell": {"a": 4.201, "b": 14.316, "c": 3.933}, "sites": [["Ca", "4i", 0, 0.1398, 0], ["Pd", "4j", 0, 0.312, 0.5], ["In", "2c", 0.5, 0, 0.5]], "relaxed_in": "r²SCAN", "starting_structure": "a calculated one from the Alexandria database"}, "ground_state": {"method": "r²SCAN", "program": "our DFT code", "energy_above_hull_meV_per_atom": 71, "magnetic_order": "none"}, "notes_on_the_results": {"notes": ["By Löwdin's projections, In's p orbital along the axis of Vzz holds 0.87 electrons, and the two across it 0.71 each on average. These counts move charge from anions to cations, so they compare only between sites with like neighbours, and to about 0.03 electron. In our tests an imbalance of under 0.2 electron followed the gradient poorly.", "At Ca and Pd, a coarser mesh of k-points may change the gradient by up to a quarter, or by 0.04 × 10²¹ V/m² where it is small.", "The remaining notes are on the crystal's structure and ground state.", "The crystal lies 71 meV per atom above another structure of this formula, one from the Materials Project in space group C2/c."]}, "run_times": {"this_property": ["Our DFT code, r²SCAN single point with electric field gradients (5 atoms, 3,528 k-points): 10 s on 16 vCPUs (AMD EPYC).", "Our DFT code, r²SCAN single point with electric field gradients (5 atoms, 1,650 k-points): 41 s on 4 vCPUs (Intel Xeon).", "Our DFT code, r²SCAN single point (5 atoms, 792 k-points): 35 s on 4 vCPUs (Intel Xeon).", "Together these used 7.7 vCPU-minutes."]}}